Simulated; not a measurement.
{"formula": "CdZnTeSe", "space_group": "R3m", "property": "Seebeck coefficient against doping and temperature", "of": {"carriers": "electrons"}, "method": {"name": "Boltzmann equation at a constant relaxation time, on HSE06's bands with spin–orbit coupling, as our own script fitted them to its levels and r²SCAN's", "program": "The DFT code and BoltzTraP2 26.3.1", "known_error": "In our tests on 16 doped crystals with gaps under 1 eV in r²SCAN, it missed 66 measured coefficients by 20 μV/K in the median, and nine in ten by under 70."}, "notes": ["BoltzTraP2 interpolated the bands from 132 k-points that symmetry leaves distinct, and misses further points near the edges by about 1 meV.", "Each mass is that of one parabolic band with as many electrons and the same conductivity or Seebeck coefficient.", "The values without an axis are for grains of all orientations side by side.", "While one sign of carrier conducts, the coefficient depends on how the relaxation time changes with energy, and not on its length. The second set of values has scattering in proportion to the density of states, which in doped crystals missed measurements by more, nearly always falling short, and sometimes had the wrong sign.", "The highest power factor is sought among the dopings of 10¹⁷ to 10²¹ per cm³ that give the coefficient the carriers' own sign, and leave the Fermi level within 0.5 eV of the gap.", "Doping only moves the Fermi level in the static crystal's bands, which is crude at 10²¹ per cm³. Phonon drag and polarons are left out, and whether the crystal can be so doped or so heated isn't calculated.", "The remaining notes are on the crystal's structure and ground state.", "Without spin–orbit coupling, a narrow gap in r²SCAN+rVV10 of a compound of Sb, Te, Hg or Tl can be too wide as well as too narrow.", "With spin–orbit coupling a gap in r²SCAN+rVV10 is usually too narrow, so it needn't be nearer the real one than the gap without."], "caution": "Some of these results are doubtful; see the notes after them.", "structure": {"cell": {"a": 4.308, "c": 21.078}, "sites": [["Cd", "3a", 0, 0, 0], ["Zn", "3a", 0, 0, 0.4918], ["Te", "3a", 0, 0, 0.8666], ["Se", "3a", 0, 0, 0.3761]], "relaxed_in": "r²SCAN+rVV10", "starting_structure": "a calculated one from the Alexandria database"}, "values": {"net_doping_per_cm3": [1e+18, 1e+19, 1e+20, 1e+21], "seebeck_coefficient_microvolt_per_K": {"300 K": [-227, -79, -22, null], "600 K": [-317, -141, -44, null], "900 K": [-374, -189, -65, null]}, "seebeck_coefficient_with_scattering_by_density_of_states_microvolt_per_K": {"300 K": [-177, -45, -5, null], "600 K": [-260, -92, -10, null], "900 K": [-312, -130, -18, null]}, "seebeck_coefficient_by_axis_microvolt_per_K": {"a": {"300 K": [-227, -78, -22, null], "600 K": [-317, -141, -44, null], "900 K": [-374, -189, -66, null]}, "c": {"300 K": [-227, -79, -22, null], "600 K": [-317, -142, -43, null], "900 K": [-374, -189, -65, null]}}, "conductivity_over_relaxation_time_1e18_per_ohm_m_s": {"300 K": [0.22, 2.0, 13, null], "600 K": [0.2, 1.9, 13, null], "900 K": [0.19, 1.8, 13, null]}, "conductivity_over_relaxation_time_by_axis_1e18_per_ohm_m_s": {"a": {"300 K": [0.21, 1.9, 13, null], "600 K": [0.19, 1.8, 13, null], "900 K": [0.18, 1.7, 12, null]}, "c": {"300 K": [0.24, 2.2, 15, null], "600 K": [0.22, 2.1, 14, null], "900 K": [0.2, 1.9, 14, null]}}, "undoped_seebeck_coefficient_microvolt_per_K": {"900 K": -473}, "undoped_seebeck_coefficient_with_scattering_by_density_of_states_microvolt_per_K": {"900 K": -771}, "undoped_seebeck_coefficient_by_axis_microvolt_per_K": {"a": {"900 K": -362}, "c": {"900 K": -713}}, "undoped_conductivity_over_relaxation_time_1e18_per_ohm_m_s": {"900 K": 0.00063}, "undoped_conductivity_over_relaxation_time_by_axis_1e18_per_ohm_m_s": {"a": {"900 K": 0.00065}, "c": {"900 K": 0.0006}}, "undoped_carriers_of_each_sign_per_cm3": {"900 K": 2700000000000000.0}, "fermi_level_above_the_conduction_band_bottom_eV": {"300 K": [0.01, 0.13, 0.48, null], "600 K": [-0.06, 0.11, 0.48, null], "900 K": [-0.14, 0.07, 0.46, null]}, "conductivity_mass_in_electron_masses": {"300 K": [0.13, 0.14, 0.21, null], "600 K": [0.14, 0.15, 0.21, null], "900 K": [0.15, 0.16, 0.22, null]}, "seebeck_mass_in_electron_masses": {"300 K": [0.12, 0.13, 0.16, null], "600 K": [0.13, 0.13, 0.16, null], "900 K": [0.13, 0.13, 0.16, null]}, "highest_power_factor_over_relaxation_time_1e10_W_per_m_K2_s": {"300 K": 1.4, "600 K": 3.8, "900 K": 6.8}, "doping_at_that_power_factor_per_cm3": {"300 K": 4e+18, "600 K": 1e+19, "900 K": 2e+19}, "seebeck_coefficient_at_that_power_factor_microvolt_per_K": {"300 K": -130, "600 K": -136, "900 K": -135}, "gap_of_these_bands_eV": 1.38}, "ground_state": {"method": "r²SCAN+rVV10", "program": "dft", "energy_above_hull_meV_per_atom": 32, "magnetic_order": "none"}, "notes_on_the_results": {"notes": ["The bands are r²SCAN's, corrected by a fit to HSE06's own levels at 48 k-points. Near the edges the fit misses a point that is left out of it by about 1 meV, on average.", "The bands have a gap of 1.38 eV, against a gap of 0.99 eV in r²SCAN with spin–orbit coupling.", "Within 0.3 eV of their bottom, the conduction bands have minima at Γ (one valley).", "The undoped values hang on the gap, and the coefficient above all on the assumption that electrons and holes have the same relaxation time. At 900 K they hold only for a perfect crystal, since a real one's defects can outnumber so few carriers. At 300 and 600 K the gap is too wide for the sums to give them.", "A null Seebeck coefficient at one doping is where the Fermi level would lie over 0.5 eV beyond the gap, which wasn't calculated."]}, "run_times": {"this_property": ["r²SCAN single point, 2 runs (4 atoms): 3 s (108 k-points) and 8 s (392 k-points) on 4 vCPUs (Intel Xeon 6975P-C).", "r²SCAN single point with band energies, 2 runs (4 atoms, 108 k-points): 4 s (bands at 3 k-points) and 18 s (bands at 68 k-points) on 4 vCPUs.", "r²SCAN+SOC single point with band energies, 5 runs (4 atoms, 108 k-points): from 16 s (bands at 10 k-points) to 29 s (bands at 60 k-points) on 4 vCPUs (AMD EPYC), summing to 1.8 min.", "Gaussian-process model of a hybrid's correction to the bands, 3 runs: 1 to 2 s each on 4 vCPUs (Intel Xeon), summing to 4 s.", "HSE06+SOC single point with band energies, 2 runs (4 atoms, 64 k-points, light settings): 89 s (bands at 17 k-points) and 91 s (bands at 21 k-points) on 16 vCPUs (AMD EPYC).", "BoltzTraP2, band interpolation and Boltzmann transport (4 atoms, 8 bands, 132 irreducible k-points): 12 s on 4 vCPUs (Intel Xeon).", "BoltzTraP2, band interpolation and search for valleys (4 atoms, 8 bands, 132 irreducible k-points): 12 s on 4 vCPUs (Intel Xeon).", "Together these used 59 vCPU-minutes."]}}